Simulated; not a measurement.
{"formula": "Ag3Bi3TiSe8", "space_group": "R-3m", "property": "band gap", "method": {"name": "HSE06, without phonons or spin–orbit coupling, but for the values that name the coupling", "program": "dft", "known_error": "In our tests on 56 compounds of Tl, Pb or Bi, HSE06 without spin–orbit coupling missed the measured gap by 0.5 eV on average, and was usually too wide."}, "notes": ["The change that spin–orbit coupling makes to the gap is from HSE06 made self-consistent with it.", "In our tests on 16 gaps under 4 eV, HSE06 with the coupling was 0.2 eV narrower than measured on average, and it can be 1 eV narrower in an ionic crystal.", "Coordinates of k are in the reciprocal axes of the conventional cell."], "structure": {"cell": {"a": 8.149, "c": 19.68}, "sites": [["Ag", "9d", 0.5, 0, 0.5], ["Bi", "9e", 0.5, 0, 0], ["Ti", "3a", 0, 0, 0], ["Se", "6c", 0, 0, 0.2435], ["Se", "18h", 0.15, 0.85, 0.0784]], "relaxed_in": "r²SCAN+rVV10", "starting_structure": "a calculated one from the Alexandria database"}, "values": {"band_gap_eV": 0.91, "gap_type": "indirect", "valence_top_at": "zone-boundary point k = (0, 0.5, 1)", "conduction_bottom_at": "zone-boundary point k = (0.5, 0, 0.5)", "least_direct_gap_eV": 0.98, "least_direct_gap_at": "zone-boundary point k = (0, 0.5, 1)", "band_gap_with_spin_orbit_eV": 0.56, "least_direct_gap_with_spin_orbit_eV": 0.76}, "ground_state": {"method": "r²SCAN+rVV10", "program": "dft", "energy_above_hull_meV_per_atom": 38, "band_gap_eV": 0.42, "band_gap_with_spin_orbit_eV": 0.31, "magnetic_order": "none"}, "notes_on_the_results": {"notes": ["The coupling changes the ground state's gap by at most a third, and on average narrows its direct gaps by under a third of the least one, so the bands are taken not to be inverted by it."]}, "run_times": {"this_property": ["HSE06 single point with band energies, 3 runs (15 atoms): from 28 s (16 k-points, bands at 3 k-points) to 53 s (50 k-points, bands at 3 k-points) on 16 vCPUs (AMD EPYC), summing to 2.0 min.", "HSE06 single point, 3 runs (15 atoms): from 17 s (16 k-points) to 33 s (50 k-points) on 16 vCPUs (AMD EPYC), summing to 74 s.", "HSE06+SOC single point with band energies (15 atoms, 3×3×3 k-mesh, bands at 2 k-points): 3.7 min on 32 vCPUs (AMD EPYC).", "Together these used 2.8 vCPU-hours."]}}